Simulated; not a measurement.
{"formula": "SrAg2Ta2O7", "space_group": "Immm", "property": "point defect", "of": {"defect": "O vacancy", "site_is_one_of": [["O", "2d", 0.5, 0, 0.5], ["O", "4i", 0, 0, 0.0884], ["O", "4i", 0, 0, 0.4119], ["O", "4j", 0.5, 0, 0.3127]]}, "method": {"name": "r²SCAN supercell at one k-point, searched from several starting structures in PBEsol, corrected for its size, and set against HSE06's band edges", "program": "VASP 6.6.1, with our DFT code for the band edges and the permittivity, and pydefect 0.10.1 for the correction", "known_error": "Seven anion vacancies' levels were 0.6 eV from measured ones on average; formation energies were 0.5 eV off for Schottky and Frenkel pairs, nearly all in halides, and a like calculation of neutral oxygen vacancies was 0.8 eV off."}, "notes": ["The band edges are HSE06's, by our DFT code, 2.6 eV apart. Aligned by the mean electrostatic potential, HSE06's valence-band top lies 0.78 eV below r²SCAN's, and its conduction-band bottom 0.45 eV above r²SCAN's, whose gap is 1.41 eV with the supercell's settings. These values leave out spin–orbit coupling, which narrows the ground state's gap by 0.03 eV. Unless it is said below, a deep level stays put while those edges move, so its depth changes by that edge's shift.", "The remaining notes are on the crystal's structure and ground state.", "r²SCAN puts Cu's and Ag's filled d levels too high, so such a compound's gap is typically 0.8 to 1.5 eV too narrow, and can close."], "caution": "Some of these results are doubtful; see the notes after them.", "values": {"stable_charges": null, "transition_levels": null, "formation_energy_with_fermi_level_at_valence_band_top_eV": null, "formation_energy_with_fermi_level_in_mid_gap_eV": null}, "structure": {"cell": {"a": 3.959, "b": 3.968, "c": 21.188}, "sites": [["Ag", "4i", 0, 0, 0.2464], ["Sr", "2b", 0, 0.5, 0.5], ["Ta", "4j", 0.5, 0, 0.4023], ["O", "2d", 0.5, 0, 0.5], ["O", "4i", 0, 0, 0.0884], ["O", "4i", 0, 0, 0.4119], ["O", "4j", 0.5, 0, 0.3127]], "relaxed_in": "r²SCAN", "starting_structure": "a calculated one from the Alexandria database"}, "ground_state": {"method": "r²SCAN", "program": "our DFT code", "energy_above_hull_meV_per_atom": 56, "magnetic_order": "none"}, "notes_on_the_results": {"notes": ["Charges from +2 to 0 were calculated, in a supercell of 108 atoms whose images lie 11.9 Å apart. There, at one mean-value k-point, away from Γ, VASP relaxed six defect structures with PBEsol, and then, with r²SCAN, the best at each charge that the defect held. A relaxation stops, often at its first step in the second functional, once it is predicted to gain under 4 meV more in the first or 8 meV in the second, and that gain is counted. One that runs out of steps may have up to 50 meV left. The size correction (after Kumagai and Oba) uses a static permittivity of 37 to 148 by axis. Of the four sites that O has, only three were calculated.", "The defect's levels aren't settled, since at a charge of +2 and 0 the whole cell rearranged. Started from the same rearrangement, the perfect supercell falls by 2.41 eV in PBEsol, so at the search's rough settings the crystal itself isn't stable.", "These further numbers aren't settled. States at a charge of +2 and 0 aren't counted, since the whole cell rearranged. If they are counted, then by r²SCAN's own states, at +2 and 0, (+2/0) lies 0.80 eV below the conduction-band bottom. A rearranged cell's energy may include the 2.41 eV that the perfect supercell gains too. The formation energy in mid-gap is then −0.53 eV, under the conditions of growth that favour the defect most."]}, "run_times": {"this_property": ["Our DFT code, r²SCAN single point, 2 runs (12 atoms): 8 s (64 k-points) and 13 s (240 k-points) on 4 vCPUs (AMD EPYC).", "Our DFT code, HSE06 single point with band energies (12 atoms, 147 k-points, bands at 2 k-points): 86 s on 16 vCPUs (AMD EPYC).", "Our DFT code, r²SCAN single point with band energies (12 atoms, 144 k-points, bands at 4 k-points): 9 s on 4 vCPUs (AMD EPYC).", "Our DFT code, r²SCAN DFPT Γ-point phonons, permittivity and Born charges with their ground state (12 atoms, 96 k-points, further k-points of its own for the field's response): 44 s on 16 vCPUs (AMD EPYC).", "Our DFT code, r²SCAN DFPT Γ-point phonons with their ground state (12 atoms, 432 k-points): 69 s on 16 vCPUs (AMD EPYC).", "pydefect, finite-size charge corrections, 4 runs: 2 to 3 s each on 4 vCPUs, summing to 11 s.", "Its runs, timed or not, include those on the perfect crystal, and any on an element, but not those behind its hull of competing phases."]}}